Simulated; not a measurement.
{"formula": "Ba8In8O19", "space_group": "Cm", "property": "surface energy and band edges", "of": {"face": "(0 0 1)", "terminations": ["InO2, with In2O2 at 0.20 Å beneath it as cut", "Ba4O3, with O at 1.41 Å beneath it as cut"]}, "method": {"name": "r²SCAN on a slab", "program": "dft"}, "notes": ["The cut breaks 14.0 Ba–O (2.71 to 3.00 Å) and 4.2 In–O (2.08 to 2.12 Å) bonds per nm², for the two new faces together.", "The slab's two sides differ, so its energy and stress are their means, and any pair of numbers is in the order of the terminations.", "The slab is bare and stoichiometric. A learned potential (PET-OMat) chose its cut.", "The remaining notes are on the crystal's structure and ground state.", "The gap of an oxide of Zn, Cd, In or tetravalent Sn in r²SCAN is often half the real one."], "caution": "Some of these results are doubtful; see the notes after them.", "values": {"mean_surface_energy_J_per_m2": null, "ionisation_energy_eV": null, "electron_affinity_eV": null}, "structure": {"cell": {"a": 8.632, "b": 16.593, "c": 8.498, "beta": 91.66}, "sites": [["Ba", "4b", 0, 0.1372, 0], ["Ba", "4b", -0.0008, 0.36, 0.5024], ["Ba", "4b", 0.0183, 0.3614, 0.9884], ["Ba", "4b", 0.0235, 0.1454, 0.4871], ["In", "2a", 0.2398, 0, 0.7801], ["In", "2a", 0.3007, 0, 0.2261], ["In", "2a", 0.7503, 0, 0.3308], ["In", "2a", 0.8013, 0, 0.6852], ["In", "4b", 0.2585, 0.2526, 0.2419], ["In", "4b", 0.2576, 0.2527, 0.7441], ["O", "2a", 0.0053, 0, 0.8278], ["O", "2a", 0.365, 0, 0.9926], ["O", "2a", 0.5077, 0, 0.3554], ["O", "4b", 0.0074, 0.2412, 0.7469], ["O", "4b", 0.008, 0.2595, 0.2471], ["O", "4b", 0.2162, 0.1133, 0.2605], ["O", "4b", 0.2198, 0.3883, 0.7602], ["O", "4b", 0.2604, 0.2583, 0.4926], ["O", "4b", 0.2619, 0.243, 0.9933], ["O", "4b", 0.275, 0.1144, 0.702], ["O", "4b", 0.2832, 0.39, 0.2181]], "relaxed_in": "r²SCAN", "starting_structure": "a calculated one from the Materials Project", "slab": {"atoms": 105, "thickness_A": 25.5, "surface_cell": {"a": 8.63, "b": 9.35, "gamma": 62.5}}}, "ground_state": {"method": "r²SCAN", "program": "dft", "energy_above_hull_meV_per_atom": 15, "magnetic_order": "none"}, "notes_on_the_results": {"notes": ["As cut, the slab has an electric field inside, from a polar cut or from charge that passes between its sides, and it wasn't relaxed. Another termination of this face needn't have one. Such a field tilts a slab's levels, and makes its energy depend on its thickness. So its figures are unreliable, and none is given as a value."], "on_the_method": {"known_error": "None applies, since it gives no value."}}, "run_times": {"this_property": ["The learned potential PET-OMat, first guess at the structure, which DFT may not use (35 atoms): 10 s on 4 vCPUs (AMD EPYC).", "The learned potential PET-OMat, screening and relaxations of candidate slabs, 5 runs: from 75 s (at most 128 atoms, 1 face) to 5.3 min (at most 128 atoms, 12 faces) on 16 vCPUs, summing to 16 min.", "r²SCAN single point, 22 runs: from 13 s (35 atoms, 3×3×3 k-mesh) to 10 min (105 atoms, 42 k-points, cell with vacuum) on 16 vCPUs, summing to 58 min.", "r²SCAN single point, 3 runs: from 20 s (35 atoms, 3×3×3 k-mesh) to 42 s (70 atoms, 9 k-points, cell with vacuum) on 16 vCPUs (AMD EPYC), summing to 86 s.", "r²SCAN single point (35 atoms, 336 k-points): 9 s on one H100 GPU.", "r²SCAN relaxation in a fixed cell (70 atoms, 4 k-points, cell with vacuum, 6 steps): 37 s on 16 vCPUs (AMD EPYC).", "r²SCAN relaxation in a fixed cell, 3 runs (4 k-points, cell with vacuum): from 42 s (70 atoms, 6 steps) to 1.9 min (105 atoms, 7 steps) on 16 vCPUs (AMD EPYC), summing to 4.0 min.", "r²SCAN single point with band energies, 3 runs: from 16 s (35 atoms, 3×3×3 k-mesh, bands at 1 k-point) to 3.6 min (105 atoms, 9 k-points, bands at 20 k-points, cell with vacuum) on 16 vCPUs (AMD EPYC), summing to 7.2 min.", "r²SCAN single point with band energies (35 atoms, 20 k-points, bands at 1 k-point): 34 s on 4 vCPUs (AMD EPYC).", "HSE06 single point with band energies (35 atoms, 3×3×3 k-mesh, bands at 3 k-points): 50 s on 32 vCPUs (Intel Xeon).", "HSE06 single point, 2 runs (70 atoms, 4 k-points, cell with vacuum): 1.8 to 2.4 min each on 16 vCPUs.", "Together these used 25 vCPU-hours and 9 s of an H100.", "These runs were for 7 cuts of its faces together."]}}